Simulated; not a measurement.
{"formula": "MnFe2O4", "space_group": "Fd-3m", "property": "the elastic constants, and the bulk, shear and Young's moduli", "method": {"name": "small strains, starting from the crystal as relaxed in rev-vdW-DF2", "program": "VASP 6.6.1", "run_in": "rev-vdW-DF2", "as_run": ["VASP strained the relaxed crystal, in rev-vdW-DF2."], "in_general": "The cell is strained slightly along each independent direction, its atoms are relaxed, and the elastic constants are read from the stresses, in the ground state's own method and magnetic order. The moduli are Hill's means for a dense polycrystal at 0 K. They say how a perfect crystal gives at first, and nothing of when it yields or breaks. Our DFT code, VASP or ABINIT gives the forces and stresses, and our own scripts fit the constants to them. Outside our DFT code they also relax the atoms, and they correct VASP's stress for its cutoff.", "caveats": ["The ground state's runs didn't search the filling of the open d or f shell, so a state of lower energy, perhaps with a gap, may have been missed.", "It is calculated as a normal spinel, with all the Mn on the tetrahedral sites. Real samples are partly inverted."]}, "notes": ["VASP strained the relaxed crystal, in rev-vdW-DF2."], "structure": {"origin_choice": 2, "cell": {"a": 8.388}, "sites": [["Mn", "8a", 0.125, 0.125, 0.125], ["Fe", "16d", 0.5, 0.5, 0.5], ["O", "32e", 0.2549, 0.2549, 0.2549]], "relaxed_in": "rev-vdW-DF2", "starting_structure": "a measured one from the Crystallography Open Database"}, "values": {"bulk_modulus_in_GPa": 158, "shear_modulus_in_GPa": 50, "Young's_modulus_in_GPa": 135}, "notes_on_the_results": {"notes": ["Elastic constants in GPa (atoms relaxed under strains of about 2%): C₁₁ = 202, C₁₂ = 136, C₄₄ = 65.1.", "A polycrystal, by Hill's mean: bulk modulus 158 GPa, shear modulus 49.7 GPa, Young's modulus 135 GPa, Poisson's ratio 0.36."]}, "run_times": {"this_calculation": ["The learned potential PET-OMat, finite-difference Hessian to precondition DFT's relaxation, 3 runs (14 atoms): 11 to 12 s each on 4 vCPUs (AMD EPYC), summing to 35 s.", "VASP, rev-vdW-DF2 relaxation in a fixed cell for the elastic constants, 3 runs (14 atoms, 10×10×10 k-mesh, spin-polarised): from 10 min (3 steps) to 5.2 h (6 steps) on 16 vCPUs (AMD EPYC), summing to 7.0 h.", "Together these used 113 vCPU-hours."]}}